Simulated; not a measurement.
{"series": "C6H6* → cyclo[CCHCHCHCHCH]* + H* (C6H6 is benzene, C6H6) on tetragonal MoSi₂(112)", "what_changes": "the layer that covers the face", "about": "These values are gathered from the members' own records, and the series may have further members that aren't given here. A pair of members is compared in the methods that have both. The methods disagree on it if two put it in opposite orders, each by more than any stated margin, and it's otherwise too close to tell if one is within that margin. Signs are counted likewise. A percentage is null where the mean size is within the margin. Agreement between methods doesn't show that they're right.", "quantities": [{"quantity": "the top above the free molecule, in eV", "methods_and_checks": ["Plane-wave PAW DFT. rev-vdW-DF2 made the structures and vibrations, from starts that learned potentials proposed, and r²SCAN+rVV10, optB88-vdW and RPBE are single points on those structures. optB88-vdW is close kin to rev-vdW-DF2, so their agreement shows little. RPBE has no dispersion, so it binds large fragments too weakly, to the slab and to each other. A star marks what is adsorbed. Energies are electronic, with no zero-point energy unless they say so. PET-MAD ran with D3 dispersion. A covered cell keeps its whole layer, and no barrier to getting through that is counted. Against 15 barriers of small molecules on Ru, Rh, Ir and NiAl, derived from measurements (three are those of functionals that match molecular beams, one of them RPBE), the mean absolute error was 0.41 eV (46% of the mean size) in rev-vdW-DF2, 0.50 (55%) in r²SCAN+rVV10, 0.35 (39%) in optB88-vdW and 0.16 (18%) in RPBE. On average rev-vdW-DF2 put the 7 from the gas 0.56 eV (77%) too low, the 5 splittings on the surface 0.29 eV (31%) too low and the 3 recombinations 0.28 eV (22%) too high. In rev-vdW-DF2, 29 differences between them of over 0.2 eV (0.87 on average) were 58% off, and 86% had the right sign. So rev-vdW-DF2 missed our pass mark (0.2 eV and 25%, with differences under 50% off and 85% right in sign). RPBE met it. Trends between faces are barely tested. No measured case had a halogen, a precursor or a large ligand, or was on Mo or a silicide. That check is of clean faces. Among spectators only two values were checked, water's binding among O on Ru and CO's barrier to burning among O on Rh (with 0.44 of a layer, against the measured 0.5), and the mean absolute error was 0.18 eV (20% of the mean size) in rev-vdW-DF2, 0.33 (37%) in r²SCAN+rVV10, 0.18 (21%) in optB88-vdW and 0.27 (30%) in RPBE. These are too few for a pass."], "members": [{"member": "none", "rev-vdW-DF2": 0.43, "r²SCAN+rVV10": 0.4, "optB88-vdW": 0.44, "RPBE": 1.11}, {"member": "Si*, 21 in the cell, or 16.9 a nm²", "note": "Its own record lists doubts. ", "r²SCAN+rVV10": 0.47, "optB88-vdW": 0.73, "RPBE": 2.19}]}]}